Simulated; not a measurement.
{"formula": "MgCd3Te4", "space_group": "I-42m", "property": "relaxed structure and formation energy", "method": {"name": "r²SCAN+rVV10", "program": "dft", "known_error": "On compounds with a large volume per atom in our tests, it missed measured formation enthalpies by 0.06 eV per atom and volumes by 1.7% on average. Its competing phases and elements may have used one too. Put on one zero, their energies agreed within 0.13 meV per atom in nine of ten, but about one magnetic run in fifty ended in another state."}, "notes": ["A learned potential took the relaxation's first steps, and DFT finished it. No distortion of lower symmetry was looked for, except any that an order of spins or orbitals brings, so the crystal may be unstable against one.", "The values with spin–orbit coupling rest on a further run, with no atom moved. All the others leave it out.", "The hull is built from a list of measured and predicted phases of these elements, in the same method. Most of those were relaxed by a learned potential and then loosely by DFT, which in a few left the potential's cell as it was.", "A label such as Cd1 counts that element's sites, in the structure's order.", "The formation energy is relative to hcp Mg, hcp Cd and trigonal Te.", "Our list of phases has no other structure of this formula, so none was compared.", "The gap in r²SCAN+rVV10 is typically 20 to 30% too narrow, by our tests.", "With spin–orbit coupling a gap in r²SCAN+rVV10 is usually too narrow, so it needn't be nearer the real one than the gap without."], "values": {"formation_energy_eV_per_atom": -0.643, "energy_above_hull_meV_per_atom": 2, "cohesive_energy_eV_per_atom": 2.62, "band_gap_eV": 1.64, "gap_is_direct": true, "least_direct_gap_eV": 1.64, "density_g_per_cm3": 5.28, "volume_Å3_per_atom": 34.28, "magnetic_order": "none", "formation_energy_with_spin_orbit_eV_per_atom": -0.635, "band_gap_with_spin_orbit_eV": 1.38, "least_direct_gap_with_spin_orbit_eV": 1.38, "dimensions_of_bonding": 3, "is_polar": false, "nearest_neighbours_Å": {"Mg–Te": 2.78, "Cd–Te": 2.82}, "neighbours": {"Mg": "4 Te at 2.78 Å [MgTe₄ tetrahedron]", "Cd1": "4 Te at 2.82 Å [CdTe₄ tetrahedron]", "Cd2": "4 Te at 2.82 Å [CdTe₄ tetrahedron]", "Te": "1 Mg at 2.78 Å and 3 Cd at 2.82 Å"}, "lowest_mixture_of_other_formulas": [{"formula": "CdTe", "space_group": "F-43m", "share_of_atoms": 0.75, "formation_energy_eV_per_atom": -0.517, "structure_is_from": "the Materials Project"}, {"formula": "MgTe", "space_group": "P6_3mc", "share_of_atoms": 0.25, "formation_energy_eV_per_atom": -1.029, "structure_is_from": "the Materials Project"}], "energy_above_that_mixture_meV_per_atom": 2}, "structure": {"cell": {"a": 6.497, "c": 12.993}, "sites": [["Mg", "2a", 0, 0, 0], ["Cd", "2b", 0, 0, 0.5], ["Cd", "4d", 0, 0.5, 0.25], ["Te", "8i", 0.2472, 0.2472, 0.1237]], "relaxed_in": "r²SCAN+rVV10", "before_relaxation": {"source": "a calculated one from the Alexandria database", "space_group": "I-42m", "cell": {"a": 6.589, "c": 13.166}, "sites": [["Mg", "2a", 0, 0, 0], ["Cd", "2b", 0, 0, 0.5], ["Cd", "4d", 0, 0.5, 0.25], ["Te", "8i", 0.2468, 0.2468, 0.1235]]}}, "notes_on_the_results": {"notes": ["Through its 4 Te, Mg shares corners with 12 Cd. Through its 4 Te, each Cd shares corners with 4 Mg and 8 Cd (Cd–Te–Cd 109°).", "The relaxed crystal is itself among the listed phases, one from Alexandria.", "No moments survive from a start with parallel spins.", "The band gap is direct, at Γ."]}, "run_times": {"relaxation_and_ground_state": ["The learned potential PET-MAD, first guess at the structure, which DFT may not use (8 atoms): 11 s on 4 vCPUs (Intel Xeon).", "r²SCAN+rVV10 single point, 3 runs (8 atoms): from 5 s (3×3×3 k-mesh) to 12 s (147 k-points) on 4 vCPUs (AMD EPYC), summing to 29 s.", "r²SCAN+rVV10 relaxation (8 atoms, 32 k-points, 5 steps): 13 s on 4 vCPUs (AMD EPYC).", "r²SCAN+rVV10 single point with band energies, 2 runs (8 atoms, 32 k-points): 8 s (bands at 10 k-points) and 13 s (bands at 39 k-points) on 4 vCPUs (AMD EPYC).", "r²SCAN+rVV10+SOC single point with band energies, 2 runs (8 atoms, 3×3×3 k-mesh): 8 s (bands at 7 k-points) and 9 s (with a search for the band edges over many further k-points) on 16 vCPUs (AMD EPYC).", "Together these used 9.5 vCPU-minutes."]}}